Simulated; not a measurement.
{"formula": "EuTaO4", "space_group": "C2/c", "property": "refractive index and optical absorption", "method": {"name": "r²SCAN by independent particles, moved to HSE06's gap, without excitons, local fields, phonons or spin–orbit coupling", "program": "dft", "known_error": "We have no test on magnets, and in our tests on 54 other crystals with direct gaps over 1.2 eV, it missed the refractive index measured below the gap by 3% on average."}, "notes": ["Spin–orbit coupling, which is left out, splits a partly filled f shell, and may change the gap and this spectrum markedly.", "The onsets share the error of HSE06's gap. We have no test on trivalent europium, whose empty 4f level may set the gap, and in our tests on three chalcogenides of divalent europium, whose gaps start from 4f levels, HSE06 was 1 to 1.5 eV narrower than the measured gap.", "Coordinates of k are in the reciprocal axes of the conventional cell.", "The remaining notes are on the crystal's structure and ground state.", "r²SCAN puts Eu's filled 4f levels too high, which narrows the gap of a compound of divalent Eu or closes it, and its volume can be 5% too small. It also binds trivalent Eu too weakly, by about 0.6 eV for each Eu atom beyond its usual error, in our test against measurement.", "Beside the open 4f shell of trivalent Ce, Eu or Yb, the gap in r²SCAN usually opens at the 4f levels, and was 4 to 8 times too narrow in our tests on five oxides.", "r²SCAN can choose the wrong magnetic order, or give one to a crystal that really has none."], "caution": "Some of these results are doubtful; see the notes after them.", "structure": {"cell": {"a": 7.081, "b": 11.075, "c": 5.104, "beta": 130.32}, "sites": [["Eu", "4e", 0, 0.131, 0.25], ["Ta", "4e", 0, 0.6011, 0.25], ["O", "8f", 0.1551, 0.2904, 0.6639], ["O", "8f", 0.2373, 0.4695, 0.2049]], "relaxed_in": "r²SCAN", "starting_structure": "a calculated one from the Materials Project"}, "values": {"refractive_index_at_long_wavelengths": 2.02, "electronic_permittivity": 4.08, "refractive_index_at_589_nm": 2.06, "refractive_index_at_589_nm_by_polarisation": {"at 61° from c": 2.04, "along b": 2.05, "at 21° from a": 2.11}, "birefringence_at_long_wavelengths": 0.064, "birefringence_at_589_nm": 0.065, "abbe_number": 27, "onset_of_direct_absorption_at_1_per_μm_eV": 3.47, "onset_above_band_gap_eV": 0.08, "onset_of_direct_absorption_at_10_per_μm_eV": 3.55, "direct_absorption_at_589_nm_per_μm": 0, "efficiency_of_an_ideal_solar_cell_0.5_μm_thick_by_direct_absorption_percent": 1.5}, "ground_state": {"method": "r²SCAN", "program": "dft", "energy_above_hull_meV_per_atom": 0, "magnetic_order": "ferromagnetic", "kind_of_order_is_decided_in_this_method": false}, "notes_on_the_results": {"notes": ["Every transition is moved up by 2.75 eV, which makes the least direct gap 3.41 eV, as in HSE06. That is also its band gap, to within 0.02 eV.", "The transition across r²SCAN's least direct gap, at a point near k = (0, 0.37, 0), is forbidden or nearly so: its Kane energy 2|p|²/m is under 0.01 eV. No transition at that point up to 3.0 eV higher has a mean Kane energy of 1 eV.", "The polarisations' onsets lie close together: their spread, from where one reaches 1 per μm to where all do, is 0.07 eV.", "Up to 10 eV, the mean ε₂, smoothed, has peaks of 1.5 at 3.6 eV, 1.1 at 4.2 eV, 0.70 at 5.3 eV and 5.0 at 9.2 eV.", "The shift exceeds the gap that it corrects, so the strength of the absorption near the edge is uncertain. Where that absorption is strong, the index is uncertain too, even at long wavelengths. In a magnet one shift for all transitions is crude, and those within an ion's own shell, which colour many such crystals, are missing. r²SCAN misplaces the f levels of Eu, so the transitions from or to them are unreliable.", "The remaining notes are on the crystal's structure and ground state.", "Its Eu has a moment of about 6 μB, which marks it as trivalent, or nearly so. The real trivalent ion has no moment in its ground state, since its orbital moment, which is left out here, cancels its spin. r²SCAN also puts its one empty majority-spin 4f level at or just above the Fermi level, which closes any real gap or makes it far too narrow.", "The magnetic order is undecided, since the lowest states are too close to rank with confidence.", "The gap depends on the order: in r²SCAN and on the same k-points, another state, with opposed spins and no net moment, has a gap that is 0.23 eV wider."]}, "run_times": {"this_property": ["HSE06 single point with band energies (12 atoms, 45 k-points, bands at 11 k-points, spin-polarised): 37 s on 16 vCPUs (AMD EPYC).", "r²SCAN single point with independent-particle optics, 2 runs (12 atoms, 288 k-points, spin-polarised): 35 s (1 k-point for the optics, 50 empty bands) and 4.2 min (69 empty bands) on 16 vCPUs (AMD EPYC).", "Together these used 86 vCPU-minutes."]}}